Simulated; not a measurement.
{"formula": "Sc4Mg3Pt", "space_group": "P4/mmm", "property": "Bader charges", "method": {"name": "r²SCAN, with Bader's analysis of the density", "program": "our DFT code", "known_error": "In our tests on over 100 crystals, our DFT code's and VASP's mean charges of an element differed by 0.01 e in the median, and by about 0.3 e at most, in perchlorates, where our DFT code's match a calculation with all the electrons."}, "notes": ["Sites are numbered by element in the order of the structure's list, and are given only where an element's atoms differ by 0.05 e or more.", "A Bader charge is not an oxidation state: in a salt it's usually smaller, and in an alloy it also counts how the atoms share the space.", "Our own script averages the atoms' charges, and gives any maximum of the density on a bond between two like atoms of a non-metal or metalloid to those atoms.", "Electrons between the atoms, as in an electride, count as an atom's unless the density has a maximum there.", "The values leave out spin–orbit coupling."], "caution": "The crystal's structure or ground state is in some doubt; see the notes after the results.", "structure": {"cell": {"a": 3.446, "c": 14.575}, "sites": [["Sc", "2g", 0, 0, 0.1337], ["Sc", "2g", 0, 0, 0.397], ["Mg", "1c", 0.5, 0.5, 0], ["Mg", "2h", 0.5, 0.5, 0.263], ["Pt", "1d", 0.5, 0.5, 0.5]], "relaxed_in": "r²SCAN", "starting_structure": "a calculated one from the Alexandria database"}, "values": {"mean_charges_e": {"Sc": 1.12, "Mg": -0.63, "Pt": -2.59}, "charges_of_unlike_sites_e": {"Sc1": 0.86, "Sc2": 1.38, "Mg1": -0.74, "Mg2": -0.57}, "mean_basin_volumes_Å3": {"Sc": 15.9, "Mg": 25.3, "Pt": 33.6}}, "ground_state": {"method": "r²SCAN", "program": "our DFT code", "energy_above_hull_meV_per_atom": 45, "magnetic_order": "antiferromagnetic", "kind_of_order_is_decided_in_this_method": false}, "notes_on_the_results": {"notes": ["The remaining notes are on the crystal's structure and ground state.", "The magnetic order is undecided, since the lowest states are too close to rank with confidence. DFT often gives a metal weak moments that the real one lacks, so this one's may not be real."]}, "run_times": {"this_property": ["Our DFT code, r²SCAN single point with Bader charges (8 atoms, 512 k-points, spin-polarised): 1.9 min on 4 vCPUs (AMD EPYC)."]}}